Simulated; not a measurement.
{"formula": "Ca3Y5", "space_group": "P4/mmm", "property": "orbital make-up of the electronic states", "method": {"name": "r²SCAN, with Löwdin's projections of the states", "program": "our DFT code", "known_error": "In our tests on 61 crystals, our DFT code and VASP agreed within 0.05 eV on a centre and 1 point on a share nine times in ten, but another choice of orbitals often changes a share by 10 to 60% of itself, and typically moves a centre by 0.1 eV, or by 0.3 for an early metal's d and 0.7 for a metal's p."}, "notes": ["Our DFT code projects the states on free atoms' orbitals, made orthogonal by Löwdin's method, and our own script averages over energy, so counts and shares are approximate.", "A shell's centre is the mean energy of the middle 80% of its filled states, over all its element's atoms, and its marks are the means around their 10% and 90% points. Its count includes its share of the bonds, so a formally empty shell has one too.", "Energies are from the Fermi level, and states are counted down to −17 eV. A shell may have gaps between its marks, so its centre is a mean and needn't be a level. Weight in a distant band can pull a mark far out, and the centre too.", "Densities of states are of both spins, and are converged to about 5%, except beside narrow peaks and in dips. Those at the Fermi level are averaged over about 0.1 eV, so beside a steep edge they take in its tail.", "The rest of the states lies in shells that aren't named, such as most elements' outer s, or in no orbital, as between the atoms. Most metals' empty p shells aren't projected on, so their neighbours' counts and shares take in part of that weight.", "The empty d shell of Ca is projected on for the shares, and not for the counts.", "The d shells of Ca and Y are wide enough to take in part of the neighbours' states, so their weight in the filled states and at the Fermi level can be too high.", "The remaining notes are on the crystal's structure and ground state.", "r²SCAN can give a metal moments that are too large, or that the real one lacks, and can choose the wrong order."], "values": {"filled_shells": {"Y 4d": {"electrons_per_atom": 2.1, "centre_eV": -0.92, "lower_mark_eV": -2.0, "upper_mark_eV": -0.3}}, "states_at_the_fermi_level_per_eV_per_atom": 0.54, "mean_states_per_eV_per_atom_in_ranges_from_the_fermi_level": {"−1.5 to 0 eV": 1.06, "−0.3 to 0 eV": 0.89, "0 to 0.3 eV": 0.67, "0 to 1.5 eV": 1.51}, "shares_at_the_fermi_level_percent": {"Y 4d": 59, "Ca 3d": 25, "the rest": 15}, "states_at_the_fermi_level_per_eV_per_atom_of_its_element": {"Ca 3d": 0.36, "Y 4d": 0.51}}, "structure": {"cell": {"a": 3.726, "c": 21.231}, "sites": [["Ca", "1a", 0, 0, 0], ["Ca", "2h", 0.5, 0.5, 0.1431], ["Y", "1b", 0, 0, 0.5], ["Y", "2g", 0, 0, 0.2773], ["Y", "2h", 0.5, 0.5, 0.388]], "relaxed_in": "r²SCAN", "starting_structure": "a calculated one from the Alexandria database"}, "ground_state": {"method": "r²SCAN", "program": "our DFT code", "energy_above_hull_meV_per_atom": 44, "magnetic_order": "antiferromagnetic"}, "notes_on_the_results": {"notes": ["Within 1.5 eV of the Fermi level the density of states, per eV and atom and averaged over about 0.1 eV, is highest (1.98) at +1.45 eV. Within 1.5 eV of the Fermi level it is lowest (0.54) at the Fermi level."]}, "run_times": {"this_property": ["Our DFT code, r²SCAN single point with density of states, 4 runs (8 atoms, 1,296-point k-mesh for the density of states, spin-polarised): from 6.7 min (588 k-points) to 9.6 min (300 k-points) on 16 vCPUs (AMD EPYC), summing to 32 min.", "Of these, the runs added for the analysis of the shells (methods run: r²SCAN) used 4.4 vCPU-hours.", "Of these, the runs added for the analysis of the Fermi level (methods run: r²SCAN) used 4.1 vCPU-hours.", "A calculation may also rest on runs that weren't added for it."]}}